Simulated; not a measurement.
{"formula": "Ca4Ti3O10", "space_group": "Pbca", "property": "electronic permittivity and Born charges", "method": {"name": "HSE06 perturbation theory, with the ions held, on the structure from r²SCAN", "program": "dft", "known_error": "In our tests of HSE06 on 19 crystals without moments, the electronic permittivity was typically 2% from the measured one, and at worst 35% too low."}, "notes": ["The indices and the reflectance, at normal incidence, hold well below the gap and above the vibrations, and the polarisability is by Clausius and Mossotti's relation. A single permittivity is a mean over directions, and the single index and the reflectance follow from the mean electronic permittivity. The principal indices are listed lowest first, and the birefringence is their spread.", "Tensors have x along a and y in the plane of a and b, and a Born tensor is that of the atom at its site's listed position, with a row for each direction of the field. An element's sites are numbered in the structure's order.", "The structure's stability wasn't tested in HSE06.", "The remaining notes are on the crystal's structure and ground state.", "The gap in r²SCAN is typically 20 to 30% too narrow, by our tests."], "structure": {"cell": {"a": 5.392, "b": 5.453, "c": 27.007}, "sites": [["Ca", "8c", 0.0056, 0.0391, 0.4304], ["Ca", "8c", 0.0073, 0.5408, 0.7949], ["Ti", "4a", 0, 0, 0], ["Ti", "8c", 0.0005, 0.0082, 0.8578], ["O", "8c", 0.0644, 0.5193, 0.2877], ["O", "8c", 0.0736, 0.5175, 0.5704], ["O", "8c", 0.2104, 0.7125, 0.1512], ["O", "8c", 0.2107, 0.7081, 0.8692], ["O", "8c", 0.2093, 0.7095, 0.9891]], "relaxed_in": "r²SCAN", "starting_structure": "a calculated one from the Materials Project"}, "values": {"electronic_permittivity": 4.59, "refractive_index": 2.14, "principal_refractive_indices": [2.131, 2.145, 2.149], "birefringence": 0.018, "reflectance_below_the_gap": 0.132, "electronic_polarisability_Å3_per_formula_unit": 25.8, "electronic_permittivity_tensor": [[4.62, 0, 0], [0, 4.6, 0], [0, 0, 4.54]], "born_charges_e": [{"site": "Ca1", "mean": 2.35, "tensor": [[2.46, -0.15, -0.02], [-0.14, 2.4, -0.05], [-0.01, 0, 2.19]]}, {"site": "Ca2", "mean": 2.49, "tensor": [[2.33, 0.03, -0.01], [0.1, 2.28, -0.06], [0.14, 0.1, 2.86]]}, {"site": "Ti1", "mean": 6.36, "tensor": [[6.52, -0.53, -0.64], [0.4, 6.55, -0.09], [0.56, -0.16, 6.02]]}, {"site": "Ti2", "mean": 6.19, "tensor": [[6.41, -0.48, 0.44], [0.36, 6.31, 0.11], [-0.5, 0.2, 5.86]]}, {"site": "O1", "mean": -2.66, "tensor": [[-2.0, 0, 0.22], [0.07, -1.92, 0.06], [0.18, 0.09, -4.07]]}, {"site": "O2", "mean": -2.86, "tensor": [[-2.0, -0.02, -0.01], [0.13, -1.82, -0.06], [-0.02, -0.05, -4.75]]}, {"site": "O3", "mean": -2.92, "tensor": [[-3.53, 1.62, -0.04], [1.61, -3.58, 0.1], [-0.02, 0.09, -1.66]]}, {"site": "O4", "mean": -2.85, "tensor": [[-3.43, 1.45, 0.05], [1.52, -3.39, 0.01], [0, -0.01, -1.74]]}, {"site": "O5", "mean": -2.93, "tensor": [[-3.5, 1.58, 0.01], [1.63, -3.58, -0.07], [0, -0.07, -1.7]]}]}, "ground_state": {"method": "r²SCAN", "program": "dft", "energy_above_hull_meV_per_atom": 7, "magnetic_order": "none"}, "run_times": {"this_property": ["HSE06 single point (68 atoms, 12 k-points): 77 s on 16 vCPUs (AMD EPYC).", "HSE06 DFPT permittivity and Born charges with their ground state (68 atoms, 12 k-points): 37 min on 32 vCPUs (AMD EPYC).", "Together these used 20 vCPU-hours."]}}